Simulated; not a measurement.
{"series": "Core levels after adsorption of RuO4 on TiN(111)", "what_changes": "how the surface is ended", "about": "These values are gathered from the members' own records, and the series may have further members that aren't given here. A pair of members is compared in the methods that have both. The methods disagree on it if two put it in opposite orders, each by more than any stated margin, and it's otherwise too close to tell if one is within that margin. Signs are counted likewise. A percentage is null where the mean size is within the margin. Agreement between methods doesn't show that they're right.", "quantities": [{"quantity": "Ru 3d5/2 binding energy from the Fermi level, in eV", "methods_and_checks": ["Plane-wave PAW DFT in VASP 6.6.1, as the difference of total energies with and without a core hole, corrected on a surface for the hole's periodic images. Each functional takes the same structure, which r²SCAN+rVV10 in our DFT code relaxed, mostly from a learned potential's proposal. Each element's binding energies are tied to one measured line, so the functionals' agreement on their size shows little, and it's their changes between members that test them. The runs have a frozen core, and on our test molecules r²SCAN's 2p shifts of Al, Si, P and S were on average 6 to 7% larger than all-electron PySCF's, by up to 0.6 eV, and some metals' were off by as large a share or more. A small shift whose initial- and final-state parts nearly cancel can be off by a larger one. A member with unlike atoms of an element gives the sort that its note names. Unless the quantity names an element, that atom can be of another element from one member to the next, as the one that binds comes first. Outside metals each face has its own zero, its vacuum level, so a change of binding energy between faces includes that of their potentials, and spectra wouldn't show it as it stands. Members can differ in their site and coverage, and their own records have the known errors."], "members": [{"member": "TiN(111), with a full layer of NH in the places of the next N", "note": "3d5/2 of Ru in RuO4, bonded to 4 O; its sort is unchecked against measurements", "r²SCAN": 282.82, "RPBE": 282.58, "PBEsol": 282.52}, {"member": "TiN(111), with a full layer of O in the places of the next N, and H on one O in three", "note": "3d5/2 of Ru in RuO4, bonded to 4 O; its own record has a doubt; its sort is unchecked against measurements", "r²SCAN": 281.82, "RPBE": 281.53, "PBEsol": 281.45}], "agreement": {"margin": 0.1, "all methods": {"on_each_member's_sign": {"agree": 2, "disagree": 0}, "on_each_pair's_order": {"agree": 1, "disagree": 0}}, "RPBE against r²SCAN": {"on_each_member's_sign": {"agree": 2, "disagree": 0}, "on_each_pair's_order": {"agree": 1, "disagree": 0}, "mean_difference": -0.265, "mean_absolute_difference_as_percent_of_the_mean_size": 0.1, "mean_absolute_difference_in_changes_between_members_as_percent_of_their_mean_size": 5.0}, "PBEsol against r²SCAN": {"on_each_member's_sign": {"agree": 2, "disagree": 0}, "on_each_pair's_order": {"agree": 1, "disagree": 0}, "mean_difference": -0.335, "mean_absolute_difference_as_percent_of_the_mean_size": 0.1, "mean_absolute_difference_in_changes_between_members_as_percent_of_their_mean_size": 7.0}}}, {"quantity": "shift from free RuO4's Ru bonded to 4 O, in eV", "methods_and_checks": ["Plane-wave PAW DFT in VASP 6.6.1, as the difference of total energies with and without a core hole, corrected on a surface for the hole's periodic images. Each functional takes the same structure, which r²SCAN+rVV10 in our DFT code relaxed, mostly from a learned potential's proposal. Each element's binding energies are tied to one measured line, so the functionals' agreement on their size shows little, and it's their changes between members that test them. The runs have a frozen core, and on our test molecules r²SCAN's 2p shifts of Al, Si, P and S were on average 6 to 7% larger than all-electron PySCF's, by up to 0.6 eV, and some metals' were off by as large a share or more. A small shift whose initial- and final-state parts nearly cancel can be off by a larger one. A member with unlike atoms of an element gives the sort that its note names. Unless the quantity names an element, that atom can be of another element from one member to the next, as the one that binds comes first. Outside metals each face has its own zero, its vacuum level, so a change of binding energy between faces includes that of their potentials, and spectra wouldn't show it as it stands. Members can differ in their site and coverage, and their own records have the known errors."], "members": [{"member": "TiN(111), with a full layer of NH in the places of the next N", "note": "3d5/2 of Ru in RuO4, bonded to 4 O; counted from free RuO4's Ru bonded to 4 O; its sort is unchecked against measurements", "r²SCAN": -10.4, "RPBE": -9.92, "PBEsol": -9.79}, {"member": "TiN(111), with a full layer of O in the places of the next N, and H on one O in three", "note": "3d5/2 of Ru in RuO4, bonded to 4 O; counted from free RuO4's Ru bonded to 4 O; its own record has a doubt; its sort is unchecked against measurements", "r²SCAN": -10.35, "RPBE": -10.0, "PBEsol": -9.84}], "agreement": {"margin": 0.1, "all methods": {"on_each_member's_sign": {"agree": 2, "disagree": 0}, "on_each_pair's_order": {"agree": 0, "disagree": 0, "too_close_to_tell": 1}}, "RPBE against r²SCAN": {"on_each_member's_sign": {"agree": 2, "disagree": 0}, "on_each_pair's_order": {"agree": 0, "disagree": 0, "too_close_to_tell": 1}, "mean_difference": 0.415, "mean_absolute_difference_as_percent_of_the_mean_size": 4.0, "mean_absolute_difference_in_changes_between_members_as_percent_of_their_mean_size": null}, "PBEsol against r²SCAN": {"on_each_member's_sign": {"agree": 2, "disagree": 0}, "on_each_pair's_order": {"agree": 0, "disagree": 0, "too_close_to_tell": 1}, "mean_difference": 0.56, "mean_absolute_difference_as_percent_of_the_mean_size": 5.4, "mean_absolute_difference_in_changes_between_members_as_percent_of_their_mean_size": null}}}, {"quantity": "O 1s binding energy from the Fermi level, in eV", "methods_and_checks": ["Plane-wave PAW DFT in VASP 6.6.1, as the difference of total energies with and without a core hole, corrected on a surface for the hole's periodic images. Each functional takes the same structure, which r²SCAN+rVV10 in our DFT code relaxed, mostly from a learned potential's proposal. Each element's binding energies are tied to one measured line, so the functionals' agreement on their size shows little, and it's their changes between members that test them. The runs have a frozen core, and on our test molecules r²SCAN's 2p shifts of Al, Si, P and S were on average 6 to 7% larger than all-electron PySCF's, by up to 0.6 eV, and some metals' were off by as large a share or more. A small shift whose initial- and final-state parts nearly cancel can be off by a larger one. A member with unlike atoms of an element gives the sort that its note names. Unless the quantity names an element, that atom can be of another element from one member to the next, as the one that binds comes first. Outside metals each face has its own zero, its vacuum level, so a change of binding energy between faces includes that of their potentials, and spectra wouldn't show it as it stands. Members can differ in their site and coverage, and their own records have the known errors."], "members": [{"member": "TiN(111), with a full layer of NH in the places of the next N", "note": "1s of O in RuO4, bonded to Ru, and to Ti of the surface; its sort is unchecked against measurements", "r²SCAN": 529.6, "RPBE": 529.64, "PBEsol": 529.86}, {"member": "TiN(111), with a full layer of O in the places of the next N, and H on one O in three", "note": "1s of O in RuO4, bonded to Ru, and to 2 Ti of the surface; its own record has a doubt; its sort is unchecked against measurements", "r²SCAN": 530.22, "RPBE": 530.16, "PBEsol": 530.35}], "agreement": {"margin": 0.1, "all methods": {"on_each_member's_sign": {"agree": 2, "disagree": 0}, "on_each_pair's_order": {"agree": 1, "disagree": 0}}, "RPBE against r²SCAN": {"on_each_member's_sign": {"agree": 2, "disagree": 0}, "on_each_pair's_order": {"agree": 1, "disagree": 0}, "mean_difference": -0.01, "mean_absolute_difference_as_percent_of_the_mean_size": 0.0, "mean_absolute_difference_in_changes_between_members_as_percent_of_their_mean_size": 16.1}, "PBEsol against r²SCAN": {"on_each_member's_sign": {"agree": 2, "disagree": 0}, "on_each_pair's_order": {"agree": 1, "disagree": 0}, "mean_difference": 0.195, "mean_absolute_difference_as_percent_of_the_mean_size": 0.0, "mean_absolute_difference_in_changes_between_members_as_percent_of_their_mean_size": 21.0}}}, {"quantity": "shift from free RuO4's O bonded to Ru, in eV", "methods_and_checks": ["Plane-wave PAW DFT in VASP 6.6.1, as the difference of total energies with and without a core hole, corrected on a surface for the hole's periodic images. Each functional takes the same structure, which r²SCAN+rVV10 in our DFT code relaxed, mostly from a learned potential's proposal. Each element's binding energies are tied to one measured line, so the functionals' agreement on their size shows little, and it's their changes between members that test them. The runs have a frozen core, and on our test molecules r²SCAN's 2p shifts of Al, Si, P and S were on average 6 to 7% larger than all-electron PySCF's, by up to 0.6 eV, and some metals' were off by as large a share or more. A small shift whose initial- and final-state parts nearly cancel can be off by a larger one. A member with unlike atoms of an element gives the sort that its note names. Unless the quantity names an element, that atom can be of another element from one member to the next, as the one that binds comes first. Outside metals each face has its own zero, its vacuum level, so a change of binding energy between faces includes that of their potentials, and spectra wouldn't show it as it stands. Members can differ in their site and coverage, and their own records have the known errors."], "members": [{"member": "TiN(111), with a full layer of NH in the places of the next N", "note": "1s of O in RuO4, bonded to Ru, and to Ti of the surface; counted from free RuO4's O bonded to Ru; its sort is unchecked against measurements", "r²SCAN": -7.28, "RPBE": -7.13, "PBEsol": -7.02}, {"member": "TiN(111), with a full layer of O in the places of the next N, and H on one O in three", "note": "1s of O in RuO4, bonded to Ru, and to 2 Ti of the surface; counted from free RuO4's O bonded to Ru; its own record has a doubt; its sort is unchecked against measurements", "r²SCAN": -5.61, "RPBE": -5.64, "PBEsol": -5.5}], "agreement": {"margin": 0.1, "all methods": {"on_each_member's_sign": {"agree": 2, "disagree": 0}, "on_each_pair's_order": {"agree": 1, "disagree": 0}}, "RPBE against r²SCAN": {"on_each_member's_sign": {"agree": 2, "disagree": 0}, "on_each_pair's_order": {"agree": 1, "disagree": 0}, "mean_difference": 0.06, "mean_absolute_difference_as_percent_of_the_mean_size": 1.4, "mean_absolute_difference_in_changes_between_members_as_percent_of_their_mean_size": 10.8}, "PBEsol against r²SCAN": {"on_each_member's_sign": {"agree": 2, "disagree": 0}, "on_each_pair's_order": {"agree": 1, "disagree": 0}, "mean_difference": 0.185, "mean_absolute_difference_as_percent_of_the_mean_size": 2.9, "mean_absolute_difference_in_changes_between_members_as_percent_of_their_mean_size": 9.0}}}, {"quantity": "shift from the substrate's own line, of a surface atom that the species has changed, in eV", "methods_and_checks": ["Plane-wave PAW DFT in VASP 6.6.1, as the difference of total energies with and without a core hole, corrected on a surface for the hole's periodic images. Each functional takes the same structure, which r²SCAN+rVV10 in our DFT code relaxed, mostly from a learned potential's proposal. Each element's binding energies are tied to one measured line, so the functionals' agreement on their size shows little, and it's their changes between members that test them. The runs have a frozen core, and on our test molecules r²SCAN's 2p shifts of Al, Si, P and S were on average 6 to 7% larger than all-electron PySCF's, by up to 0.6 eV, and some metals' were off by as large a share or more. A small shift whose initial- and final-state parts nearly cancel can be off by a larger one. A member with unlike atoms of an element gives the sort that its note names. Unless the quantity names an element, that atom can be of another element from one member to the next, as the one that binds comes first. Outside metals each face has its own zero, its vacuum level, so a change of binding energy between faces includes that of their potentials, and spectra wouldn't show it as it stands. Members can differ in their site and coverage, and their own records have the known errors."], "members": [{"member": "TiN(111), with a full layer of NH in the places of the next N", "note": "2p3/2 of surface Ti bonded to 3 N, and to 2 O of the species; its sort is unchecked against measurements", "r²SCAN": 1.01, "RPBE": 0.8, "PBEsol": 0.73}, {"member": "TiN(111), with a full layer of O in the places of the next N, and H on one O in three", "note": "2p3/2 of surface Ti bonded to 3 O, and to 2 O of the species; its own record has a doubt; its sort is unchecked against measurements", "r²SCAN": 1.12, "RPBE": 0.96, "PBEsol": 0.91}], "agreement": {"margin": 0.1, "all methods": {"on_each_member's_sign": {"agree": 2, "disagree": 0}, "on_each_pair's_order": {"agree": 1, "disagree": 0}}, "RPBE against r²SCAN": {"on_each_member's_sign": {"agree": 2, "disagree": 0}, "on_each_pair's_order": {"agree": 1, "disagree": 0}, "mean_difference": -0.185, "mean_absolute_difference_as_percent_of_the_mean_size": 17.4, "mean_absolute_difference_in_changes_between_members_as_percent_of_their_mean_size": 45.5}, "PBEsol against r²SCAN": {"on_each_member's_sign": {"agree": 2, "disagree": 0}, "on_each_pair's_order": {"agree": 1, "disagree": 0}, "mean_difference": -0.245, "mean_absolute_difference_as_percent_of_the_mean_size": 23.0, "mean_absolute_difference_in_changes_between_members_as_percent_of_their_mean_size": 63.6}}}]}